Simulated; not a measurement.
{"material": "amorphous B₃₉N₂₇H₂₃Si₁₁ at 2.801 g/cm³", "nominal_atomic_percent": {"B": 39.0, "H": 23.0, "N": 27.0, "Si": 11.0}, "how_its_cells_were_made": "Learned potentials (NEPs) cooled 6 melts of about 120 atoms (starting temperature 3600 to 4000 K) at 8.3 to 130 K/ps, at the stated density. Of several coolings of each, the amorphous one of lowest energy was annealed by the learned potential PET-MAD. The amorphous ones were 6 from NEP89. VASP, in r²SCAN+rVV10 without spin, then relaxed each glass's atoms at 0 K. Springs hindered gas molecules from forming while it was hot, and where there is Si they also hinder any O from bonding to C or H. The density is an input. So fast a quench leaves far more dangling bonds than a real film has, and the composition may really crystallise or unmix.", "cell": "Number 4 of 6. One cell's values scatter about the glass's.", "atoms_in_the_cell": {"B": 47, "H": 27, "N": 32, "Si": 14}, "structure": {"method": "A learned potential's quench, last relaxed in r²SCAN+rVV10 by our DFT code.", "cubic_cell_side_angstrom": 9.345, "positions_angstrom": {"B": [[4.19, 3.62, 5.19], [6.92, 7.16, 8.31], [2.9, 6.91, 2.97], [0.93, 3.25, 4.5], [6.98, 6.44, 0.62], [9.27, 3.42, 3.18], [9.22, 6.05, 6.83], [5.34, 6.52, 1.11], [9.25, 0.2, 3.29], [7.0, 5.37, 8.67], [8.66, 4.7, 7.98], [0.98, 7.0, 7.65], [6.62, 4.39, 5.47], [8.58, 2.69, 4.69], [0.31, 7.52, 9.09], [2.29, 4.51, 2.44], [4.11, 3.4, 1.29], [3.39, 3.29, 8.36], [6.54, 0.79, 6.19], [3.97, 5.66, 0.3], [5.35, 2.65, 7.13], [0.63, 4.79, 9.3], [5.58, 8.86, 6.61], [5.48, 6.49, 5.6], [8.6, 7.47, 7.63], [6.74, 6.54, 2.63], [4.58, 5.06, 7.18], [5.83, 4.18, 8.9], [0.32, 6.23, 0.78], [6.77, 8.34, 4.49], [0.46, 0.07, 4.99], [3.95, 1.27, 9.03], [1.6, 6.32, 9.06], [4.22, 8.46, 4.89], [6.67, 1.31, 3.39], [8.11, 4.5, 2.72], [8.07, 6.27, 4.79], [3.35, 8.11, 0.77], [6.27, 2.22, 0.24], [5.42, 8.75, 2.57], [7.59, 6.03, 7.19], [4.14, 5.86, 2.31], [1.0, 5.24, 7.73], [8.32, 5.28, 0.49], [8.4, 1.02, 4.5], [7.8, 1.55, 0.67], [1.69, 3.03, 2.99]], "H": [[4.04, 2.91, 2.41], [0.72, 7.55, 3.65], [2.61, 5.31, 5.57], [6.15, 0.6, 2.43], [2.22, 9.32, 8.78], [0.35, 2.4, 7.0], [0.7, 3.12, 2.1], [7.45, 0.79, 8.05], [7.87, 7.68, 4.86], [0.93, 3.73, 0.38], [7.5, 7.5, 0.18], [2.78, 1.75, 1.77], [2.35, 3.49, 7.87], [4.04, 4.37, 4.28], [8.76, 1.89, 9.29], [8.16, 4.31, 1.3], [5.95, 2.68, 4.49], [3.34, 6.6, 4.99], [1.68, 4.63, 7.0], [1.2, 0.78, 0.87], [0.58, 8.6, 0.12], [5.8, 1.86, 6.16], [3.51, 8.95, 3.0], [2.23, 2.63, 0.53], [6.24, 4.47, 4.32], [5.05, 5.94, 4.65], [0.71, 0.44, 7.7]], "N": [[5.25, 1.15, 0.28], [3.24, 2.57, 0.36], [4.93, 8.07, 1.27], [3.08, 7.44, 4.45], [0.15, 6.19, 5.35], [5.63, 7.94, 5.33], [6.95, 5.84, 5.81], [7.64, 3.35, 5.63], [5.54, 5.63, 2.63], [1.8, 5.69, 3.16], [5.71, 2.44, 3.52], [1.98, 7.64, 6.84], [3.22, 9.22, 8.97], [7.54, 0.01, 0.74], [3.72, 2.29, 5.08], [4.07, 2.08, 7.65], [6.35, 2.92, 8.14], [4.35, 9.32, 3.55], [3.08, 6.8, 9.2], [2.42, 1.64, 2.72], [5.6, 3.48, 0.98], [6.97, 0.51, 4.71], [5.78, 8.15, 8.01], [4.46, 6.35, 6.75], [6.6, 7.97, 3.06], [7.72, 1.08, 7.11], [2.5, 8.15, 2.04], [7.99, 5.92, 3.31], [4.32, 4.57, 8.52], [5.13, 3.95, 6.27], [4.0, 9.08, 6.3], [3.44, 4.73, 1.56]], "Si": [[8.37, 1.79, 2.56], [8.17, 8.44, 2.06], [1.39, 5.03, 4.8], [1.43, 7.79, 5.24], [3.2, 1.3, 6.4], [7.98, 2.92, 7.31], [3.58, 7.71, 7.56], [1.07, 1.78, 5.77], [4.01, 1.73, 3.53], [5.96, 9.01, 0.15], [9.0, 9.19, 6.82], [1.45, 0.2, 2.21], [6.24, 3.94, 2.54], [0.23, 6.63, 2.57]]}}, "density": {"method": "It's an input.", "g_per_cm3": 2.8}, "pressure": {"method": "The static pressure at that density, in r²SCAN+rVV10 by our DFT code.", "known_error": "It was within 1.5 GPa of VASP's in 19 films. It depends on the quench, and isn't a prediction of a deposited film's stress.", "caution": "Some of these results are doubtful; see the notes after them.", "gpa": 14.2, "notes_on_the_results": {"caution": ["At this density the quenched network is strongly compressed, so the values below aren't those of a film that is free of stress."]}}, "thermal_conductivity": {"method": "Calculated by the harmonic theory of Allen and Feldman, in r²SCAN+rVV10 without spin, by our plane-wave PAW DFT code. That relaxed the cell's atoms again at its volume, to 0.003 eV/Å, and found its force constants by perturbation theory, at 500 eV and the k-point (¼, ¼, ¼). They were interpolated to 4×4×4 wavevectors, with the long-ranged forces of the Born charges. A mode's diffusivity sums its couplings to the others by the heat flux, and we gave that sum's delta function a Gaussian's standard deviation of 2.2 meV, which is four spacings of the lower half of the modes. The modes have Bose–Einstein statistics, and the structure is frozen at every temperature. Anharmonicity, the long free paths of sound waves, any electrons' heat and a film's interfaces are left out.", "known_error": "It failed its check, and can read far too low. For 17 films of silicon nitride, silicon and carbon at room temperature, it gave a median 0.7 of the measured value, and 0.4 to 1.0 for eight in ten. It told them apart no better than one constant does. Hydrogenated silicon came out at a third of the measured value, and a bulk diamond-like carbon at under a tenth. Three carbon films read 0.8 to 1.5 at room temperature, and 0.4 to 0.9 at 100 K.", "cautions": ["Some of these results are doubtful; see the notes after them."], "at_300_k_w_per_m_k": 1.34, "along_x_y_and_z_at_300_k_w_per_m_k": [1.22, 1.47, 1.32], "by_temperature_w_per_m_k": {"100 K": 0.429, "150 K": 0.719, "200 K": 0.969, "250 K": 1.17, "300 K": 1.34, "400 K": 1.57, "500 K": 1.72, "600 K": 1.81}, "notes_on_the_results": {"cautions": ["In this cell, halving or doubling the Gaussian changes the value at 300 K by 13%.", "In this cell, halving or doubling the Gaussian changes the value at 100 K by 34%."]}}, "dielectric_response": {"method": "Perturbation theory in r²SCAN+rVV10 by our DFT code, on a shifted 2×2×2 mesh, with the ions' part from the harmonic modes at Γ. One soft mode can dominate that part in a cell.", "known_error": "These weren't checked against measurements, and defect levels in a quenched cell's gap can inflate them. In 16 cells the electronic constant was a median 7% above that of a method in VASP, and the static one 11%.", "electronic_dielectric_constant": 6.89, "static_dielectric_constant": 11.6, "mean_born_charges_e": {"B": 0.92, "H": -0.24, "N": -2.4, "Si": 2.85}}, "run_times": ["r²SCAN+rVV10 relaxation, perturbation theory with a field and Allen–Feldman sums in our DFT code (120 atoms): 452 s on 16 vCPUs (AMD EPYC)."]}